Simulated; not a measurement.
{"formula": "Fe2PtCl8", "space_group": "C2/m", "property": "Mössbauer parameters", "of": {"nucleus": "57Fe"}, "method": {"name": "r²SCAN+rVV10", "program": "dft", "known_error": ""}, "notes": ["The parameters are for atoms at rest. Velocities are for the γ ray of 14.41 keV. They are calculated without the U, on the structure and in the magnetic order that r²SCAN+U+rVV10 gave. The splitting has the sign of eQVzz, for the excited level's tabulated quadrupole moment Q of +160 mb (Stone, IAEA, INDC(NDS)-0833, 2021).", "The isomer shift is against α-iron, at room temperature, from the density at the nucleus by a straight line that is fitted to the measured shifts of 37 sites. It puts iron(III) oxides about 0.1 mm/s too high, and high-spin iron(II) salts as much too low. A negative field opposes the moment. The field isn't given as a value for a crystal with a gap, or with O, S, F, Cl or Br, since in high-spin iron(III) salts the functional gives only about 55% of the measured one, and in high-spin iron(II) salts the orbital and dipolar parts, which are left out, can cancel most of it.", "Spin–orbit coupling is left out, which can move the gradients at and beside Pt. In our tests it moved some heavy elements' by next to nothing, and Bi's in Bi₂Se₃ by over half.", "The gradients are those of the magnetic state, whose order, uneven filling of the orbitals or slight distortion can give a site a gradient or an asymmetry that the structure's symmetry forbids.", "Where the asymmetry is near 1, the signs and Vzz's axis say little.", "The remaining notes are on the crystal's structure and ground state.", "In our tests on five chlorides and bromides, the gap in r²SCAN with a U was up to 1.5 eV too narrow.", "With spin–orbit coupling a gap in r²SCAN+U+rVV10 is usually too narrow, so it needn't be nearer the real one than the gap without.", "r²SCAN+U+rVV10 can choose the wrong magnetic order, or give one to a crystal that really has none."], "values": {"sites": {"Fe": {"isomer_shift_mm_per_s": 0.32, "quadrupole_splitting_mm_per_s": 1.49, "Vzz_1e21_V_per_m2": 8.11, "asymmetry": 0.81, "Vzz_axis": "along b", "contact_hyperfine_field_T": null, "spin_moment_in_atomic_sphere_μB": 3.73}}}, "structure": {"cell": {"a": 12.664, "b": 6.719, "c": 6.808, "beta": 92.22}, "sites": [["Fe", "4i", 0.1745, 0, 0.3149], ["Pt", "2a", 0, 0, 0], ["Cl", "4i", 0.2122, 0, 0.6273], ["Cl", "4i", 0.3059, 0, 0.1261], ["Cl", "8j", 0.0484, 0.2382, 0.231]], "relaxed_in": "r²SCAN+U+rVV10 (U = 2.5 eV on Fe)", "starting_structure": "a calculated one from the Alexandria database"}, "ground_state": {"method": "r²SCAN+U+rVV10", "program": "dft", "energy_above_hull_meV_per_atom": 134, "magnetic_order": "antiferromagnetic"}, "notes_on_the_results": {"notes": ["At Fe the calculation gives a contact hyperfine field of −13.9 T.", "By Löwdin's projections, Fe's d orbitals hold 6.08 electrons, and dxy + dx²−y² − (dxz + dyz)/2 − dz² is +0.12, with z along the axis of Vzz. These counts move charge from anions to cations, so they compare only between sites with like neighbours, and to about 0.03 electron. A positive imbalance makes Vzz more positive, but uneven p orbitals, which aren't counted, often outweigh it."]}, "run_times": {"this_property": ["r²SCAN+rVV10 single point, 2 runs (22 atoms, spin-polarised): 8 s (24 k-points) and 12 s (72 k-points) on 16 vCPUs (AMD EPYC).", "r²SCAN+rVV10 single point with electric field gradients (22 atoms, 72 k-points, spin-polarised): 45 s on 16 vCPUs (Intel Xeon).", "r²SCAN+rVV10 single point (22 atoms, 72 k-points, spin-polarised): 27 s on 16 vCPUs (AMD EPYC).", "Together these used 25 vCPU-minutes."]}}